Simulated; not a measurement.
{"formula": "YBi2TaO8", "space_group": "Cmmm", "property": "optical response and colour of a metal", "method": {"name": "r²SCAN", "program": "dft", "known_error": "In our tests on 21 metals, its reflectance near 633 nm missed the measured one by 4 percentage points in the median, but by 19 to 28 in copper, TiN and AuAl₂, and in an earlier test by 38 in VN."}, "notes": ["The spectrum is that of independent particles, without local fields or spin–orbit coupling. The free electrons' damping isn't calculated, but taken as 0.1 eV. The transitions between bands are smeared by 0.1 eV, and their lifetimes, which would smooth peaks and dips, are left out.", "A reflectance is a flat surface's at normal incidence, and the colour is that of its mirror reflection in daylight. They and ε are means over polarisations. The film is free-standing and has that mean ε, and the sunlight is AM1.5G. The sphere is far smaller than the wavelength, and a value for a range is a mean over photon energy.", "The lowest plasmon is taken as the first energy at which ε₁ rises through zero with an ε₂ under 2, or under 5 if that zero is sharp. The strongest peak of energy loss can lie far higher."], "caution": "The crystal's structure or ground state is in some doubt; see the notes after the results.", "values": {"unscreened_plasma_energy_of_free_electrons_eV": 1.66, "least_unscreened_plasma_energy_over_polarisations_eV": 0.89, "polarisation_of_plasmon_and_onset": "along c", "lowest_plasmon_eV": 1.46, "interband_onset_eV": null, "width_of_clear_window_above_plasmon_eV": 0.88, "reflectance_percent": {"450 nm": 19, "550 nm": 19, "633 nm": 14, "650 nm": 14}, "permittivity_at_633_nm": {"ε1": 5.1, "ε2": 0.16}, "interband_ε2": {"0.5 eV": 15, "0.75 eV": 5.8, "1 eV": 1.4, "1.25 eV": 0.39, "1.5 eV": 0.08, "2 eV": 0.17, "3 eV": 2.5, "5 eV": 1.9}, "colour_CIELAB": {"L*": 50, "a*": -7, "b*": -3, "C*": 7}, "sunlight_absorbed_by_an_opaque_piece_percent": 77, "daylight_through_a_10_nm_film_percent": 84, "width_of_hyperbolic_range_eV": 0.67, "absorption_of_a_small_sphere_in_water_um2_per_um3": {"400 to 700 nm": 5.1, "700 to 1350 nm": 8.9}, "mean_interband_ε2_from_800_to_2500_nm": 3.7}, "structure": {"cell": {"a": 7.059, "b": 7.091, "c": 6.827}, "sites": [["Y", "2a", 0, 0, 0], ["Bi", "4l", 0, 0.5, 0.2553], ["Ta", "2d", 0, 0, 0.5], ["O", "4i", 0, 0.3151, 0], ["O", "4j", 0, 0.285, 0.5], ["O", "8o", 0.1837, 0, 0.2787]], "relaxed_in": "r²SCAN", "starting_structure": "a calculated one from the Alexandria database"}, "ground_state": {"method": "r²SCAN", "program": "dft", "energy_above_hull_meV_per_atom": 118, "magnetic_order": "none"}, "notes_on_the_results": {"notes": ["The free electrons' plasma energy is 1.66 eV (1.8 along a, 0.9 along b and 2.0 along c). The plasmon is given for light polarised along c, where the crystal conducts best. With the transitions between bands, the lowest plasmon lies at 1.46 eV, where that polarisation's ε₁ rises through zero and ε₂, with the free electrons' part, is 0.33. By axis, the lowest plasmons are: 1.04 eV along a, none under 8 eV (a zero at 0.30 eV is too damped) along b and 1.46 eV along c.", "Up to 8 eV, the mean ε₂ of the transitions between bands has local peaks of 3.1 at 3.4 eV and 8.4 at 5.9 eV. For light polarised along c, the ε₂ of the transitions between bands is already over 1 at 0.3 eV, the lowest energy that is looked at, so no onset is given. But it falls under 1 higher up. Counting only energies below 5 eV, it stays there longest from 1.21 eV, and that stretch ends at 2.34 eV. It stays under 1 from the plasmon up to 2.34 eV, which is a clear window of 0.88 eV.", "At 633 nm, depending on the polarisation, it reflects 16% along a, 19% along b and 9% along c, a contrast of 10 points.", "Between 0.5 and 5 eV, a small sphere of it in water absorbs with its most prominent peak at 1.20 eV, where its cross-section for each volume is 35 μm² per μm³ and ε is −3.4 + 1.2i for the polarisation that absorbs most. The sphere's plasmon needs ε₁ near −3.5 and a small ε₂.", "From 0.75 eV to 1.42 eV the crystal is hyperbolic: ε₁ is negative for one polarisation and positive for another, and in both larger in size than ε₂. The loss matters least at 1.12 eV, where ε is 0.90 + 0.72i along a, 4.1 + 0.36i along b and −4.8 + 1.7i along c. Its lower end is set by the positive ε₁, and just beyond it ε is 2.3 + 2.4i along b. Its upper end is set by the negative ε₁, and just beyond it ε is −0.31 + 0.38i along c.", "The remaining notes are on the crystal's structure and ground state.", "By the formula's charges, its Bi has a partly filled s shell, so in the real crystal those ions may split into two valences and open a gap. In our tests BaBiO₃, SrBiO₃ and BiO₂ were metals with one Bi site, but had gaps in lower forms with two."]}, "run_times": {"this_property": ["r²SCAN single point with independent-particle optics (12 atoms, 360 k-points, 180-point k-mesh for the optics, 115 bands, k·p interpolation between the k-points): 68 s on 4 vCPUs (AMD EPYC)."]}}